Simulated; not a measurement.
{"formula": "BaTiO3", "space_group": "P4mm", "property": "relaxed structure and ground state", "method": {"name": "r²SCAN", "program": "ABINIT 10.8.3", "in_general": "The crystal is relaxed with density functional theory in ABINIT, a plane-wave PAW code, using r²SCAN, a meta-GGA functional, with spin. DFT starts from a learned potential's guess (PET-MAD or PET-OMat) where that lies near the starting structure, and from the starting structure too where the guess goes far. A few collinear magnetic orders are tried wherever a moment survives, and the relaxation keeps the starting symmetry unless such an order lowers it. All this is at 0 K, for perfectly ordered crystals, without zero-point energy, spin–orbit coupling, a Hubbard U or long-range dispersion forces. ABINIT's PAW files are the JTH set, which was made with PBE.", "caveats": ["With this program's PAW files, the formation energies of some oxides, nitrides and fluorides lay 0.04 to 0.07 eV per atom from another program's in tests."]}, "values": {"volume_Å3_per_atom": 13.12, "density_g_per_cm3": 5.9, "formation_energy_eV_per_atom": -3.369, "band_gap_eV": 2.18, "least_direct_gap_eV": 2.69, "magnetic_order": "none"}, "structure": {"cell": {"a": 3.983, "c": 4.135}, "sites": [["Ba", "1a", 0, 0, 0], ["Ti", "1b", 0.5, 0.5, 0.4811], ["O", "1b", 0.5, 0.5, 0.041], ["O", "2c", 0.5, 0, 0.5224]], "relaxed_in": "r²SCAN", "starting_structure": "a measured one from the Crystallography Open Database", "before_relaxation": {"space_group": "P4mm", "cell": {"a": 3.99, "c": 4.023}, "sites": [["Ba", "1a", 0, 0, 0], ["Ti", "1b", 0.5, 0.5, 0.478], ["O", "1b", 0.5, 0.5, 0.021], ["O", "2c", 0.5, 0, 0.512]]}}, "measured": ["Measured at 298 K: a = 3.990 Å and c = 4.023 Å (Aimi et al., Journal of the Ceramic Society of Japan, 2020; COD 1559964). The relaxed volume is 2.4% larger. In the measured cell, the relaxed fractional coordinates put every atom within 0.05 Å of its measured place."], "notes_on_the_results": {"notes": ["Relaxed BaTiO₃: space group P4mm, 5 atoms in the primitive cell, 13.12 Å³ per atom, 5.90 g/cm³", "Neighbours: Ba has 12 O (4 at 2.80, 4 at 2.82 and 4 at 2.94 Å) [BaO₁₂ cuboctahedron]. Ti has 6 O (1 at 1.82, 4 at 2.00 and 1 at 2.32 Å) [TiO₆ octahedron, uneven bonds, angles 85 to 95°]. O1 has 2 Ti at 1.82 and 2.32 Å (180° apart) and 4 Ba at 2.82 Å. O2 has 2 Ti at 2.00 Å (170° apart) and 4 Ba (2 at 2.80 and 2 at 2.94 Å). The shortest Ba–Ti distance is 3.45 Å, Ba–Ba 3.98 Å and Ti–Ti 3.98 Å.", "Formation energy: −3.369 eV per atom, from bcc Ba (space group Im-3m), ω-Ti (space group P6/mmm, lower in r²SCAN than its usual form) and O₂ molecules.", "Magnetism: no moments survive from a start with parallel spins.", "Band gap (r²SCAN): 2.18 eV, indirect, from A to Γ. The least direct gap is 2.69 eV, at Γ."]}, "run_times": {"this_calculation": ["ABINIT, r²SCAN single point, 2 runs (5 atoms): 55 s (288 k-points) and 63 s (5×5×5 k-mesh, spin-polarised, light settings) on 16 vCPUs (AMD EPYC).", "The learned potential PET-OMat, finite-difference Hessian to precondition DFT's relaxation (5 atoms): 9 s on 4 vCPUs (AMD EPYC).", "ABINIT, r²SCAN relaxation (5 atoms, 5×5×5 k-mesh, 2 steps): 70 s on 16 vCPUs (AMD EPYC).", "ABINIT, r²SCAN single point with band energies (5 atoms, 128 k-points, bands at 96 k-points): 66 s on 16 vCPUs (AMD EPYC).", "Together these used 68 vCPU-minutes."]}}